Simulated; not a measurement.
{"formula": "Rb2Ni3Te4", "space_group": "Fmmm", "property": "spin–orbit splittings at the band edges", "method": {"name": "r²SCAN with spin–orbit coupling", "program": "dft", "known_error": "In our tests on 11 semiconductors with no atom heavier than tellurium, r²SCAN's split-off energies were typically 5% under the measured ones (in Carrier and Wei, arXiv:cond-mat/0403409), while its gaps are usually too narrow, and its spin splittings have had only one test against measurement (Sakano et al., arXiv:1205.3005)."}, "notes": ["The bands, and so the gap, were made self-consistent with spin–orbit coupling, with no atom moved.", "The crystal has an inversion, which with time reversal keeps every level twofold, so no band's spins are split.", "Coordinates of k are in the reciprocal axes of the conventional cell.", "The remaining notes are on the crystal's structure and ground state.", "Without spin–orbit coupling, a narrow gap in r²SCAN+rVV10 of a compound of Sb, Te, Hg or Tl can be too wide as well as too narrow."], "structure": {"cell": {"a": 6.482, "b": 11.326, "c": 13.947}, "sites": [["Rb", "8i", 0, 0, 0.3575], ["Ni", "4a", 0, 0, 0], ["Ni", "8e", 0.25, 0.25, 0], ["Te", "16m", 0, 0.1655, 0.1178]], "relaxed_in": "r²SCAN+rVV10", "starting_structure": "a calculated one from the Alexandria database"}, "values": {"r²SCAN_gap_without_the_coupling_eV": 0.36, "r²SCAN_gap_with_the_coupling_eV": 0.35, "valence_top_at": "near k = (0.65, 0, 0.02)", "conduction_bottom_at": "near k = (0.46, 0, 0.98)", "valence_spin_splitting_meV": 0, "valence_spin_splitting_coefficient_α_eV_Å": 0, "conduction_spin_splitting_meV": 0, "conduction_spin_splitting_coefficient_α_eV_Å": 0}, "ground_state": {"method": "r²SCAN+rVV10", "program": "dft", "energy_above_hull_meV_per_atom": 33, "magnetic_order": "none"}, "notes_on_the_results": {"notes": ["Without the coupling, neither edge is a threefold level that lies clear of the other bands, so no split-off energy is given."]}, "run_times": {"this_property": ["r²SCAN single point, 2 runs (9 atoms): 11 s (32 k-points) and 31 s (192 k-points) on 4 vCPUs (Intel Xeon).", "r²SCAN single point with band energies (9 atoms, 5×5×5 k-mesh, bands at 100 k-points): 12 s on 16 vCPUs (Intel Xeon).", "r²SCAN single point with band energies (9 atoms, 5×5×5 k-mesh, bands at 31 k-points): 21 s on 4 vCPUs (Intel Xeon).", "r²SCAN+SOC single point with band energies (9 atoms, 75 k-points, with a search for the band edges over many further k-points): 14 s on 16 vCPUs (AMD EPYC).", "Together these used 11 vCPU-minutes."]}}